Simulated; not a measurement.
{"formula": "YAuS2", "space_group": "P6_3/mmc", "property": "effective masses", "method": {"name": "r²SCAN+rVV10 without spin–orbit coupling or phonons, as the bare bands' conductivity masses, averaged over each edge's carriers at 300 K", "program": "The DFT code and BoltzTraP2 26.3.1", "known_error": "In our tests against HSE06 with spin–orbit coupling, r²SCAN's mean masses were 8% off for the electrons of 12 semiconductors and 13% off for the holes of nine, which were mostly too light."}, "notes": ["A carrier's mass is the harmonic mean over directions.", "The distance to the next band is the least at one k-point, among the states within 0.1 eV of the edge.", "Spin–orbit coupling on its heavy atoms can change the masses markedly.", "Spin–orbit coupling splits a degenerate valence top, and can make the holes' density-of-states mass lighter.", "The remaining notes are on the crystal's structure and ground state.", "The gap in r²SCAN+rVV10 is typically 20 to 30% too narrow, by our tests.", "With spin–orbit coupling a gap in r²SCAN+rVV10 is usually too narrow, so it needn't be nearer the real one than the gap without."], "caution": "The crystal's structure or ground state is in some doubt; see the notes after the results.", "values": {"electron_mass_mₑ": 0.58, "electron_masses_by_direction_mₑ": {"in the ab plane": 0.86, "along c": 0.35}, "electron_density_of_states_mass_mₑ": 1.7, "effective_density_of_conduction_states_at_300_K_per_cm3": 5.5e+19, "conduction_bottom_at": "M", "distance_to_the_next_conduction_band_eV": 0.55, "hole_mass_mₑ": 0.58, "hole_masses_by_direction_mₑ": {"in the ab plane": 0.77, "along c": 0.39}, "hole_density_of_states_mass_mₑ": 0.96, "effective_density_of_valence_states_at_300_K_per_cm3": 2.4e+19, "valence_top_at": "Γ", "distance_to_the_next_valence_band_eV": 0.0}, "structure": {"cell": {"a": 4.061, "c": 14.715}, "sites": [["Y", "2a", 0, 0, 0], ["Au", "2c", "1/3", "2/3", 0.25], ["S", "4f", "1/3", "2/3", 0.0951]], "relaxed_in": "r²SCAN+rVV10", "starting_structure": "a calculated one, made by putting other elements into a structure from the Materials Project or the Crystallography Open Database and relaxing it with the learned potential PET-OMat"}, "ground_state": {"method": "r²SCAN+rVV10", "program": "dft", "energy_above_hull_meV_per_atom": 79, "magnetic_order": "none"}, "notes_on_the_results": {"notes": ["Two bands meet at the valence top.", "The remaining notes are on the crystal's structure and ground state.", "Another structure of this formula, one built by analogy with a form of YCuS₂, in space group Pnma, lies 38 meV per atom below the crystal."]}, "run_times": {"this_property": ["r²SCAN+rVV10 single point with band energies, 2 runs (8 atoms, 72 k-points): 10 s (bands at 28 k-points) and 10 s (bands at 32 k-points) on 4 vCPUs (AMD EPYC).", "r²SCAN+rVV10 single point with band energies, 4 runs (8 atoms, 72 k-points): from 8 s (bands at 138 k-points) to 16 s (bands at 320 k-points) on 16 vCPUs (AMD EPYC), summing to 42 s.", "BoltzTraP2, band interpolation and Boltzmann transport (8 atoms, 6 bands, 402 irreducible k-points): 22 s on 4 vCPUs (Intel Xeon).", "Together these used 14 vCPU-minutes."]}}